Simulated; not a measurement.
{"formula": "CsMgNpTe3", "space_group": "Cmcm", "property": "magnetic ground state among collinear orders", "method": {"name": "r²SCAN+rVV10", "program": "dft", "known_error": "On compounds of Ce, Yb and the actinides in our tests, it told rightly whether a magnet has a net moment or is an antiferromagnet in 29 of 41, and gave moments to 30 of 43 that have no magnetic order."}, "notes": ["The moments are spins alone, and a site's is that within a sphere whose radius is about 0.4 of its atom's shortest bond.", "The values with spin–orbit coupling rest on a further run, with no atom moved and the spins started along c. All the others leave it out. A small change in an actinide's spin doesn't show that the coupling matters little.", "A partly filled 5f shell has several states in r²SCAN, and a calculation can end in one that is up to 0.1 eV per atom above the lowest, with another gap and another ranking of the magnetic orders.", "The moments on neptunium are the spins alone, without the orbital moment, which opposes the spin and is usually as large or larger. The real moments on neptunium, and their order, may be quite different, or they may vanish.", "With moments on an open 5f shell, the gap in r²SCAN+rVV10 was typically one to two thirds of HSE06's in our tests, both without spin–orbit coupling, which may narrow them.", "With spin–orbit coupling a gap in r²SCAN+rVV10 is usually too narrow, so it needn't be nearer the real one than the gap without."], "caution": "Some of these results are doubtful; see the notes after them.", "structure": {"cell": {"a": 4.613, "b": 16.616, "c": 12.078}, "sites": [["Cs", "4c", 0, 0.256, 0.25], ["Mg", "4c", 0, 0.5394, 0.25], ["Np", "4a", 0, 0, 0], ["Te", "4c", 0, 0.9394, 0.25], ["Te", "8f", 0, 0.3744, 0.5548]], "relaxed_in": "r²SCAN+rVV10", "starting_structure": "a calculated one from the Open Quantum Materials Database"}, "values": {"magnetic_order": "ferromagnetic", "kind_of_order_is_decided_in_this_method": false, "net_moment_μB_per_formula_unit": 4.0, "magnetisation_T": 0.2, "site_moments_μB": {"Np": 3.86}, "with_spin_orbit": {"sizes_of_spin_moments_μB": {"Np": 3.73}, "net_spin_moment_μB_per_formula_unit": 3.88}, "without_it_on_the_same_k_points": {"sizes_of_spin_moments_μB": {"Np": 3.86}, "net_spin_moment_μB_per_formula_unit": 4.0}, "list_of_orders": [{"order": "spins opposed in none of the Np–Np pairs at 4.61 Å, half at 6.04 Å and all at 8.62 Å", "energy_meV_per_magnetic_atom": -0.9}, {"order": "spins opposed in none of the Np–Np pairs at 4.61 Å, half at 6.04 Å and none at 8.62 Å", "energy_meV_per_magnetic_atom": -0.6}, {"order": "spins opposed in none of the Np–Np pairs at 4.61 Å, none at 6.04 Å and all at 8.62 Å", "energy_meV_per_magnetic_atom": -0.5}, {"order": "parallel spins", "energy_meV_per_magnetic_atom": 0}, {"order": "spins opposed in all of the Np–Np pairs at 4.61 Å, all at 6.04 Å and half at 8.62 Å", "energy_meV_per_magnetic_atom": 2.0}]}, "ground_state": {"method": "r²SCAN+rVV10", "program": "dft", "energy_above_hull_meV_per_atom": null}, "notes_on_the_results": {"notes": ["By their coarse meshes of k-points, the list's energies can be several meV off.", "The magnetic order is undecided, since the lowest states are too close to rank with confidence. One of them has opposed spins and no net moment, and the values are for another. The pairs that Te bridges at over 140° are Np–Te–Np at 6.04 Å (143°).", "This is the lowest state found from nine collinear starts. The list's distances and energies, per Np, are from rougher runs with fewer k-points, on the structure relaxed from parallel spins. With the full k-points, and relaxed only where that promised a gain, the best other state (spins opposed in none of the pairs at 4.61 Å, none at 6.04 Å and all at 8.62 Å) lies within 0.1 meV per Np of it. The gap depends on the order: in r²SCAN+rVV10 and on the same k-points, another state, with opposed spins and no net moment, has a gap that is 0.06 eV wider. In the rougher runs, an opposed order at +2.0 meV per Np has a gap in r²SCAN+rVV10 that is 0.53 eV wider than parallel spins'. The list leaves out further states, from +1.4 up.", "A run with spin–orbit coupling can settle in several states, so it was started both afresh and from the saved density of a run without the coupling. The start from the density gives the values with the coupling, since it ended 178 meV per Np atom below the fresh start, which had a gap of 0.41 eV. These starts can't rule out a still lower state. Each run that read the density was on the DFT code, and its time includes a repeat of the run that saved it."]}}